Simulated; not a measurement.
{"formula": "Li2SrSnO4", "space_group": "I-42m", "property": "relaxed structure and formation energy", "method": {"name": "r²SCAN", "program": "dft", "known_error": "On oxides and halides in our tests, it missed measured formation enthalpies by 0.07 eV per atom and volumes by 1% on average. Its competing phases and elements may have used any of our builds. Put on one zero, their energies agreed within 0.13 meV per atom in nine of ten, but about one magnetic run in fifty ended in another state."}, "notes": ["A learned potential took the relaxation's first steps, and DFT finished it. No distortion of lower symmetry was looked for, except any that an order of spins or orbitals brings, so the crystal may be unstable against one.", "The values with spin–orbit coupling rest on a further run, with no atom moved. All the others leave it out.", "The hull is built from a list of measured and predicted phases of these elements, in the same method. Most of those were relaxed by a learned potential and then loosely by DFT, which in a few left the potential's cell as it was.", "The formation energy is relative to bcc Li, fcc Sr (ferromagnetic in r²SCAN, unlike the real metal; the moments lower that metal by about 8 meV per Sr atom), grey Sn and O₂ molecules.", "Our list of phases has no other structure of this formula, so none was compared.", "The gap in r²SCAN is typically 20 to 30% too narrow, by our tests."], "structure": {"cell": {"a": 5.419, "c": 6.913}, "sites": [["Li", "4d", 0, 0.5, 0.25], ["Sr", "2a", 0, 0, 0], ["Sn", "2b", 0, 0, 0.5], ["O", "8i", 0.2095, 0.2095, 0.336]], "relaxed_in": "r²SCAN", "before_relaxation": {"source": "a calculated one, made by putting other elements into a structure from the Materials Project or the Crystallography Open Database and relaxing it with the learned potential PET-OMat", "space_group": "I-42m", "cell": {"a": 5.458, "c": 7.069}, "sites": [["Li", "4d", 0, 0.5, 0.25], ["Sr", "2a", 0, 0, 0], ["Sn", "2b", 0, 0, 0.5], ["O", "8i", 0.2108, 0.2108, 0.338]]}}, "values": {"formation_energy_eV_per_atom": -2.259, "energy_above_hull_meV_per_atom": 48, "cohesive_energy_eV_per_atom": 4.71, "band_gap_eV": 3.5, "gap_is_direct": true, "least_direct_gap_eV": 3.5, "density_g_per_cm3": 4.65, "volume_Å3_per_atom": 12.69, "magnetic_order": "none", "formation_energy_with_spin_orbit_eV_per_atom": -2.257, "band_gap_with_spin_orbit_eV": 3.48, "least_direct_gap_with_spin_orbit_eV": 3.48, "dimensions_of_bonding": 3, "is_polar": false, "nearest_neighbours_Å": {"Sn–O": 1.97, "Li–O": 2.03, "Sr–O": 2.5}, "neighbours": {"Li": "4 O at 2.03 Å [LiO₄, with angles of 95 and 146°]", "Sr": "8 O (4 at 2.50 and 4 at 2.82 Å) [distorted SrO₈ triangular dodecahedron]", "Sn": "4 O at 1.97 Å [SnO₄ tetrahedron]", "O": "1 Sn at 1.97 Å, 2 Li at 2.03 Å and 2 Sr at 2.50 and 2.82 Å"}, "shortest_distances_of_other_pairs_Å": {"Li–Sr": 3.21, "Li–Sn": 3.21, "Li–Li": 3.46, "Sr–Sn": 3.46}, "lowest_mixture_of_other_formulas": [{"formula": "Sr2SnO4", "space_group": "P4_2/ncm", "share_of_atoms": 0.438, "formation_energy_eV_per_atom": -2.642, "structure_is_from": "the Materials Project"}, {"formula": "Li8SnO6", "space_group": "R-3", "share_of_atoms": 0.312, "formation_energy_eV_per_atom": -2.032, "structure_is_from": "the Materials Project"}, {"formula": "Li2SnO3", "space_group": "C2/c", "share_of_atoms": 0.25, "formation_energy_eV_per_atom": -2.061}], "energy_above_that_mixture_meV_per_atom": 48}, "notes_on_the_results": {"notes": ["Through its 4 O, Li shares edges with 4 Sr, and corners with 4 Li (Li–O–Li 141°) and 4 Sn. Through its 8 O, Sr shares edges with 8 Li and 2 Sn, and corners with 8 Sr and 4 Sn. Through its 4 O, Sn shares edges with 2 Sr, and corners with 8 Li and 4 Sr.", "No moments survive from a start with parallel spins.", "The band gap is direct, at Γ."]}, "run_times": {"relaxation_and_ground_state": ["The learned potential PET-MAD, first guess at the structure, which DFT may not use (8 atoms): 11 s on 4 vCPUs (AMD EPYC).", "r²SCAN single point, 3 runs (8 atoms): from 5 s (75 k-points) to 12 s (5×5×5 k-mesh, spin-polarised) on 4 vCPUs (Intel Xeon), summing to 24 s.", "r²SCAN relaxation (8 atoms, 5×5×5 k-mesh, 5 steps): 13 s on 4 vCPUs (Intel Xeon).", "r²SCAN single point with band energies, 2 runs (8 atoms, 5×5×5 k-mesh): 9 s (bands at 6 k-points) and 12 s (bands at 59 k-points) on 4 vCPUs (Intel Xeon).", "r²SCAN+SOC single point with band energies (8 atoms, 75 k-points, bands at 7 k-points): 17 s on 4 vCPUs (Intel Xeon).", "Together these used 5.7 vCPU-minutes."]}}